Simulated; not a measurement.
{"formula": "Be2SnSiAs4", "space_group": "I-4", "property": "orbital make-up of the electronic states", "method": {"name": "r²SCAN, with Löwdin's projections of the states", "program": "our DFT code", "known_error": "In our tests on 61 crystals, our DFT code and VASP agreed within 0.05 eV on a centre and 1 point on a share nine times in ten, but another choice of orbitals often changes a share by 10 to 60% of itself, and typically moves a centre by 0.1 eV, or by 0.3 for an early metal's d and 0.7 for a metal's p."}, "notes": ["Our DFT code projects the states on free atoms' orbitals, made orthogonal by Löwdin's method, and our own script averages over energy, so counts and shares are approximate.", "A shell's centre is the mean energy of the middle 80% of its filled states, over all its element's atoms, and its marks are the means around their 10% and 90% points. Its count includes its share of the bonds, so a formally empty shell has one too.", "Energies are from the valence-band top, and states are counted down to −17 eV. A shell may have gaps between its marks, so its centre is a mean and needn't be a level. Weight in a distant band can pull a mark far out, and the centre too.", "The shares of the highest filled and the lowest empty state are means over any states that are degenerate with them. Those within 0.3 eV can differ, since a flatter band nearby can outweigh that state.", "The rest of the states lies in shells that aren't named, such as most elements' outer s, or in no orbital, as between the atoms.", "These states are calculated without spin–orbit coupling, which would split Sn 5p.", "The remaining notes are on the crystal's structure and ground state.", "With spin–orbit coupling a gap in r²SCAN is usually too narrow, so it needn't be nearer the real one than the gap without."], "structure": {"cell": {"a": 5.475, "c": 10.974}, "sites": [["Be", "2a", 0, 0, 0], ["Be", "2c", 0, 0.5, 0.25], ["Sn", "2b", 0, 0, 0.5], ["Si", "2d", 0, 0.5, 0.75], ["As", "8g", 0.2164, 0.23, 0.1322]], "relaxed_in": "r²SCAN", "starting_structure": "a calculated one from the Open Quantum Materials Database"}, "values": {"filled_shells": {"Sn 5s": {"electrons_per_atom": 1.3, "centre_eV": -7.82, "lower_mark_eV": -12.2, "upper_mark_eV": -4.5}, "Sn 5p": {"electrons_per_atom": 2.2, "centre_eV": null, "lower_mark_eV": null, "upper_mark_eV": -1.2}, "Si 3p": {"electrons_per_atom": 2.4, "centre_eV": null, "lower_mark_eV": null, "upper_mark_eV": -2.0}, "As 4s": {"electrons_per_atom": 1.4, "centre_eV": -11.14, "lower_mark_eV": -12.7, "upper_mark_eV": -6.4}, "As 4p": {"electrons_per_atom": 3.6, "centre_eV": -3.17, "lower_mark_eV": -6.5, "upper_mark_eV": -1.1}}, "shares_within_0.3_eV_of_the_valence_band_top_percent": {"As 4p": 78, "Sn 5p": 6, "Si 3p": 2, "As 4s": 1, "the rest": 12}, "shares_within_0.3_eV_of_the_conduction_band_bottom_percent": {"As 4p": 44, "Sn 5s": 29, "Si 3p": 5, "Sn 5p": 3, "As 4s": 2, "the rest": 17}, "shares_of_the_highest_filled_state_percent": {"As 4p": 82, "Sn 5p": 5, "Si 3p": 2, "As 4s": 1, "the rest": 10}, "shares_of_the_lowest_empty_state_percent": {"As 4p": 48, "Sn 5s": 35, "Si 3p": 4, "As 4s": 1, "the rest": 13}}, "ground_state": {"method": "r²SCAN", "program": "our DFT code", "energy_above_hull_meV_per_atom": 14, "magnetic_order": "none"}, "notes_on_the_results": {"notes": ["Part of Sn 5p lies far down, among the s bands, which pull its lower mark down to −11.4 eV, and can pull its centre too, which comes out at −3.99 eV, so neither is given as a value.", "Part of Si 3p lies far down, among the s bands, which pull its lower mark down to −11.4 eV, and can pull its centre too, which comes out at −4.79 eV, so neither is given as a value.", "The remaining notes are on the crystal's structure and ground state.", "At its size, the gap in r²SCAN is typically 20 to 40% too narrow, by our tests, and can be under half the real one."]}, "run_times": {"this_property": ["Our DFT code, r²SCAN single point with density of states (8 atoms, 5×5×5 k-mesh, 12×12×12 k-mesh for the density of states): 15 s on 16 vCPUs (AMD EPYC)."]}}